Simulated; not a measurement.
{"formula": "LaCeTi2O6", "space_group": "Pmn2_1", "property": "magnetic ground state among collinear orders", "method": {"name": "r²SCAN+U (U = 1 eV on Ce and 1.4 eV on Ti)", "program": "dft", "known_error": "On oxides and halides of Ce and uranium we have tested it on only two measured magnets, which are too few to give its error."}, "notes": ["The moments are spins alone, and a site's is that within a sphere whose radius is about 0.4 of its atom's shortest bond.", "The electrons with a U may settle in several states, and this is the lowest that a search found in this cell. The moment on Ce is the spin alone, without the orbital moment, which opposes the spin and is usually larger.", "In our tests on oxides, the gap in r²SCAN with a U missed measured ones by 0.5 eV on average, and was about as often too wide as too narrow."], "caution": "Some of these results are doubtful; see the notes after them.", "values": {"magnetic_order": "ferromagnetic", "kind_of_order_is_decided_in_this_method": true, "net_moment_μB_per_formula_unit": 3.0, "magnetisation_T": 0.28, "site_moments_μB": {"Ce": 0.98, "Ti": 0.66}, "list_of_orders": [{"order": "parallel spins", "energy_meV_per_magnetic_atom": 0}, {"order": "spins opposed in all of the Ti–Ti pairs at 3.94 Å, none at 3.99 Å and none of the Ce–Ce pairs at 5.32 Å", "energy_meV_per_magnetic_atom": 2.3}, {"order": "spins opposed in all of the Ti–Ti pairs at 3.94 Å, none at 3.99 Å and all of the Ce–Ce pairs at 5.32 Å", "energy_meV_per_magnetic_atom": 2.4}, {"order": "spins opposed in all of the Ti–Ti pairs at 3.94 Å, all at 3.99 Å and all of the Ce–Ce pairs at 5.32 Å", "energy_meV_per_magnetic_atom": 5.8}, {"order": "Ce opposed to Ti", "energy_meV_per_magnetic_atom": 8.0}]}, "structure": {"cell": {"a": 7.87, "b": 5.699, "c": 5.596}, "sites": [["La", "2a", 0, 0.197, 0], ["Ce", "2a", 0, 0.6964, 0.4776], ["Ti", "4b", 0.2501, 0.7495, 0.9884], ["O", "2a", 0, 0.2641, 0.5763], ["O", "2a", 0, 0.7637, 0.8963], ["O", "4b", 0.2049, 0.949, 0.2831], ["O", "4b", 0.2067, 0.4515, 0.1962]], "relaxed_in": "r²SCAN+U (U = 1 eV on Ce and 1.4 eV on Ti)", "starting_structure": "a guess, made by putting other elements into another crystal's structure, and relaxing or resizing it with learned potentials"}, "ground_state": {"method": "r²SCAN+U", "program": "dft", "energy_above_hull_meV_per_atom": 1}, "notes_on_the_results": {"notes": ["By their coarse meshes of k-points, the list's energies can be several meV off.", "The pairs of Ti spins that O bridges at over 140° are Ti–O–Ti at 3.94 Å (150 to 152°) and 3.99 Å (151 to 152°).", "This is the lowest state found from 22 collinear starts. The list's distances and energies, per Ce or Ti atom, are from rougher runs with fewer k-points, on the structure relaxed from parallel spins. With the two compared states relaxed and with the full k-points, the best other state lies 1.3 meV per Ce or Ti atom higher. The list leaves out further states, from +3.0 up."]}}